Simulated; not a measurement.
{"formula": "C16H12F3NO3", "space_group": "P-1", "property": "refractive index and optical absorption", "method": {"name": "r²SCAN+rVV10 by independent particles, moved to HSE06's gap, without excitons, local fields, phonons or spin–orbit coupling", "program": "dft", "known_error": "In our tests on three crystals of molecules or rare-gas atoms the refractive index was 6 to 9% too high, partly because their relaxed cells are denser than the measured ones."}, "notes": ["Local fields, which are strong in a molecule or a molecular ion, would lower the index most along its bonds, and can halve the birefringence, though they hardly changed a carbonate's.", "The onsets rest on HSE06's gap, which is too narrow in such crystals, and leave out excitons, which lower a real edge and so take back much of that error, or reverse it. In our two tests, that gap lay 0.3 and 0.4 eV above the measured edge of absorption.", "Coordinates of k are in the reciprocal axes of the conventional cell.", "The remaining notes are on the crystal's structure and ground state.", "In a crystal of molecules, the gap in r²SCAN+rVV10 was typically 35 to 45% narrower than by G₀W₀ in our tests."], "values": {"refractive_index_at_long_wavelengths": 1.86, "electronic_permittivity": 3.57, "refractive_index_at_589_nm": 2.02, "refractive_index_at_589_nm_by_polarisation": {"at 4° from a": 1.53, "at 30° from c": 1.89, "at 40° from b": 2.64}, "birefringence_at_long_wavelengths": 0.746, "birefringence_at_589_nm": 1.11, "abbe_number": 5.0, "onset_of_direct_absorption_at_1_per_μm_eV": 2.99, "onset_above_band_gap_eV": 0.06, "onset_of_direct_absorption_at_10_per_μm_eV": 3.08, "direct_absorption_at_589_nm_per_μm": 0, "efficiency_of_an_ideal_solar_cell_0.5_μm_thick_by_direct_absorption_percent": 4.8}, "structure": {"cell": {"a": 6.795, "b": 9.66, "c": 11.001, "alpha": 97.33, "beta": 106.62, "gamma": 99.61}, "sites": [["C", "2i", 0.0304, 0.042, 0.2776], ["C", "2i", 0.0418, 0.2102, 0.7214], ["C", "2i", 0.0404, 0.929, 0.3451], ["C", "2i", 0.0706, 0.986, 0.856], ["C", "2i", 0.1326, 0.1889, 0.3443], ["C", "2i", 0.1316, 0.2395, 0.8562], ["C", "2i", 0.1506, 0.1243, 0.9224], ["C", "2i", 0.1966, 0.3874, 0.922], ["C", "2i", 0.2588, 0.4324, 0.0509], ["C", "2i", 0.2836, 0.6434, 0.6136], ["C", "2i", 0.3174, 0.5808, 0.1144], ["C", "2i", 0.3333, 0.6965, 0.0493], ["C", "2i", 0.3625, 0.6117, 0.2492], ["C", "2i", 0.3941, 0.8336, 0.1187], ["C", "2i", 0.4015, 0.796, 0.6888], ["C", "2i", 0.4214, 0.7513, 0.3132], ["H", "2i", 0.0304, 0.2986, 0.6701], ["H", "2i", 0.082, 0.896, 0.9052], ["H", "2i", 0.1208, 0.9496, 0.4484], ["H", "2i", 0.1997, 0.2033, 0.4508], ["H", "2i", 0.1858, 0.4656, 0.8591], ["H", "2i", 0.2307, 0.1445, 0.0255], ["H", "2i", 0.2637, 0.3556, 0.115], ["H", "2i", 0.3053, 0.6823, 0.9461], ["H", "2i", 0.3472, 0.526, 0.3026], ["H", "2i", 0.414, 0.928, 0.0763], ["H", "2i", 0.4521, 0.7827, 0.4162], ["H", "2i", 0.4836, 0.9657, 0.2999], ["O", "2i", 0.1473, 0.2901, 0.2896], ["O", "2i", 0.4355, 0.88, 0.6145], ["O", "2i", 0.4464, 0.8192, 0.8074], ["N", "2i", 0.4373, 0.8584, 0.2476], ["F", "2i", 0.0967, 0.6472, 0.5299], ["F", "2i", 0.2461, 0.5523, 0.6908], ["F", "2i", 0.3931, 0.5859, 0.5437]], "relaxed_in": "r²SCAN+rVV10", "starting_structure": "a measured one from the Crystallography Open Database"}, "ground_state": {"method": "r²SCAN+rVV10", "program": "dft", "energy_above_hull_meV_per_atom": 278, "magnetic_order": "none"}, "notes_on_the_results": {"notes": ["Every transition is moved up by 0.61 eV, which makes the least direct gap 2.94 eV, as in HSE06. That is also its band gap, to within 0.02 eV.", "The transition across r²SCAN+rVV10's least direct gap, at a point near k = (0.06, 0.33, −0.11), is forbidden or nearly so: its Kane energy 2|p|²/m is under 0.01 eV. The first transition at that point whose mean Kane energy is 1 eV or more lies 0.17 eV higher.", "Some polarisation reaches 1 per μm at 2.96 eV, and at 3.15 eV all of them do, a spread of 0.19 eV. The first polarisation lies at 41° from a and the last at 43° from c, 85° apart.", "Up to 10 eV, the mean ε₂, smoothed by 0.1 eV, has 7 peaks, of which the lowest in energy and the most prominent are 14 at 3.2 eV, 1.4 at 4.8 eV, 2.7 at 6.0 eV and 2.1 at 7.1 eV.", "The mean indices, the absorption, its onsets and the efficiency are from n and k averaged over the three principal polarisations, whose permittivities are the eigenvalues of the complex tensor. The electronic permittivity is the mean of those eigenvalues in the static limit, and so needn't be the mean index squared.", "Sunlight (AM1.5G) offers 2.3 mA/cm² above the band gap of 2.93 eV, of which a film 500 nm thick on a mirror, with no reflection at its front, absorbs 2.0. With only the radiative loss of a perfect absorber with that gap, a film's efficiency would be 4.8%.", "The remaining notes are on the crystal's structure and ground state.", "Its volume ends 5% smaller than in the measured structure from which it began. The calculation leaves out thermal and zero-point expansion."]}, "run_times": {"this_property": ["HSE06 single point with band energies (70 atoms, 18 k-points, bands at 8 k-points): 89 s on 32 vCPUs (Intel Xeon).", "r²SCAN+rVV10 single point with independent-particle optics (70 atoms, 24 k-points, 285 bands, k·p interpolation between the k-points): 85 s on 16 vCPUs (Intel Xeon).", "r²SCAN+rVV10 single point with independent-particle optics (70 atoms, 24 k-points, 1 k-point for the optics, 90 empty bands): 51 s on 16 vCPUs (Intel Xeon).", "Together these used 84 vCPU-minutes."]}}